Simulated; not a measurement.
{"formula": "NaY(IO3)4", "space_group": "Cc", "property": "band gap", "method": {"name": "HSE06, without phonons or spin–orbit coupling, but for the values that name the coupling", "program": "dft", "known_error": "In our tests on crystals other than halides to which it gave 4 to 6 eV, HSE06 missed 14 measured band gaps by 0.4 eV on average, nearly always too narrow, and 28 edges of absorption by as much, either way."}, "notes": ["HSE06's band edges were sought on its k-mesh, at points where the ground state's bands lie at or near their edges, and where its own levels pointed to a narrower gap. So a place that symmetry doesn't fix is usually taken from those bands, and is only rough.", "The change that spin–orbit coupling makes to the gap is from HSE06 made self-consistent with it.", "Coordinates of k are in the reciprocal axes of the conventional cell."], "structure": {"cell": {"a": 31.014, "b": 5.516, "c": 12.486, "beta": 91.02}, "sites": [["Na", "4a", 0.0004, 0.231, -0.0031], ["Na", "4a", 0.0747, 0.2767, 0.4049], ["Y", "4a", 0.1635, 0.1905, 0.7986], ["Y", "4a", 0.46, 0.2882, 0.7945], ["I", "4a", 0.0445, 0.2538, 0.752], ["I", "4a", 0.1019, 0.1994, 0.0916], ["I", "4a", 0.1828, 0.2967, 0.5063], ["I", "4a", 0.242, 0.2601, 0.2014], ["I", "4a", 0.2807, 0.1792, 0.9304], ["I", "4a", 0.3436, 0.3093, 0.6593], ["I", "4a", 0.3823, 0.2465, 0.3856], ["I", "4a", 0.439, 0.1941, 0.0884], ["O", "4a", 0.0148, 0.4971, 0.8158], ["O", "4a", 0.0228, 0.0138, 0.8377], ["O", "4a", 0.0638, 0.4481, 0.0955], ["O", "4a", 0.0627, 0.0192, 0.5462], ["O", "4a", 0.0936, 0.3273, 0.83], ["O", "4a", 0.1056, 0.1048, 0.2325], ["O", "4a", 0.1463, 0.0906, 0.4331], ["O", "4a", 0.1507, 0.3327, 0.6264], ["O", "4a", 0.1616, 0.4291, 0.9476], ["O", "4a", 0.1963, 0.0579, 0.1715], ["O", "4a", 0.2146, 0.469, 0.2897], ["O", "4a", 0.2303, 0.0541, 0.8748], ["O", "4a", 0.2386, 0.4355, 0.0778], ["O", "4a", 0.2835, 0.0038, 0.5506], ["O", "4a", 0.3056, 0.4714, 0.7419], ["O", "4a", 0.3164, 0.0057, 0.8455], ["O", "4a", 0.3424, 0.5002, 0.5414], ["O", "4a", 0.3848, 0.054, 0.5044], ["O", "4a", 0.3926, 0.4381, 0.7219], ["O", "4a", 0.4076, 0.0387, 0.2921], ["O", "4a", 0.4305, 0.4279, 0.417], ["O", "4a", 0.461, 0.0914, 0.6358], ["O", "4a", 0.4708, 0.1717, 0.9691], ["O", "4a", 0.4749, 0.4021, 0.1635]], "relaxed_in": "r²SCAN+rVV10", "starting_structure": "a measured one from the Crystallography Open Database"}, "values": {"band_gap_eV": 4.61, "gap_type": "indirect", "valence_top_at": "near k = (1, 0.33, 0)", "conduction_bottom_at": "Γ", "least_direct_gap_eV": 4.64, "least_direct_gap_at": "Γ", "band_gap_with_spin_orbit_eV": 4.56, "least_direct_gap_with_spin_orbit_eV": 4.59}, "ground_state": {"method": "r²SCAN+rVV10", "program": "dft", "energy_above_hull_meV_per_atom": 0, "band_gap_eV": 3.66, "band_gap_with_spin_orbit_eV": 3.62, "magnetic_order": "none"}, "run_times": {"this_property": ["HSE06 single point with band energies (72 atoms, 6 k-points, bands at 4 k-points): 3.4 min on 32 vCPUs (Intel Xeon).", "HSE06 single point (72 atoms, 6 k-points): 1.8 min on 32 vCPUs (Intel Xeon).", "HSE06+SOC single point (72 atoms, 6 k-points): 16 min on 32 vCPUs (Intel Xeon).", "Together these used 11 vCPU-hours."]}}